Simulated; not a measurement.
{"formula": "RbNiTc2O8", "space_group": "C2/m", "property": "electric field gradients and quadrupole couplings", "method": {"name": "r²SCAN+U (U = 2.4 eV on Ni)", "program": "our DFT code", "known_error": "In our tests on 74 crystals, none a known magnet or with a U, 83 quadrupole couplings lay typically 10% from the measured ones, but small ones can be far off, and in four salts with nearly degenerate d orbitals Fe's Mössbauer splittings were mostly 1.6 to 3 times too large."}, "notes": ["The gradients are for atoms at rest. Vzz is the tensor's principal value of largest size. A coupling is the size of eQVzz/h, for the isotope's tabulated quadrupole moment Q (Stone, IAEA, INDC(NDS)-0833, 2021). A site's number counts its element's sites in the structure's order.", "The gradient at Ni is less sure than the known error says. In our repeats of gradients over 0.3 × 10²¹ V/m² that passed our other checks, our DFT code's and VASP's sizes differed by over a quarter at 17 of 48 sites of Ni and 12 of 44 of Ir, against 4% of all others.", "The gradients are those of the magnetic state, whose order, uneven filling of the orbitals or slight distortion can give a site a gradient or an asymmetry that the structure's symmetry forbids. Where it makes a site's atoms differ, the largest is given. An NQR line leaves out the hyperfine field of that order, which would split it.", "The remaining notes are on the crystal's structure and ground state.", "r²SCAN+U can choose the wrong magnetic order, or give one to a crystal that really has none."], "caution": "Some of these results are doubtful; see the notes after them.", "structure": {"cell": {"a": 8.812, "b": 5.707, "c": 8.107, "beta": 96.89}, "sites": [["Rb", "2a", 0, 0, 0], ["Ni", "2c", 0, 0, 0.5], ["Tc", "4i", 0.3814, 0, 0.701], ["O", "4i", 0.2279, 0, 0.5456], ["O", "4i", 0.3164, 0, 0.8923], ["O", "8j", 0.0077, 0.2496, 0.3195]], "relaxed_in": "r²SCAN+U (U = 2.4 eV on Ni)", "starting_structure": "a calculated one from the Alexandria database"}, "values": {"sites": {"Rb": {"Vzz_1e21_V_per_m2": -5.67, "asymmetry": 0.01, "Vzz_axis": "at 37° to its shortest bond (to O)", "isotope": "87Rb", "quadrupole_coupling_size_MHz": 18.3, "highest_NQR_line_MHz": 9.16}, "Ni": {"Vzz_1e21_V_per_m2": -1.26, "asymmetry": 0.39, "isotope": "61Ni", "quadrupole_coupling_size_MHz": 4.93, "highest_NQR_line_MHz": 2.53}, "Tc": {"Vzz_1e21_V_per_m2": 7.66, "asymmetry": 0.55, "isotope": "99Tc", "quadrupole_coupling_size_MHz": 23.9, "highest_NQR_line_MHz": 3.88}, "O1": {"Vzz_1e21_V_per_m2": 5.18, "asymmetry": 0.54, "isotope": "17O", "quadrupole_coupling_size_MHz": 3.21, "highest_NQR_line_MHz": 0.914}, "O2": {"Vzz_1e21_V_per_m2": -3.35, "asymmetry": 0.99, "isotope": "17O", "quadrupole_coupling_size_MHz": 2.07, "highest_NQR_line_MHz": 0.549}, "O3": {"Vzz_1e21_V_per_m2": 5.13, "asymmetry": 0.29, "isotope": "17O", "quadrupole_coupling_size_MHz": 3.17, "highest_NQR_line_MHz": 0.937}}}, "ground_state": {"method": "r²SCAN+U", "program": "our DFT code", "energy_above_hull_meV_per_atom": 60, "magnetic_order": "ferromagnetic", "kind_of_order_is_decided_in_this_method": false}, "notes_on_the_results": {"notes": ["At Ni, Tc, O1, O2 and O3, a coarser mesh of k-points may change the gradient by up to a quarter, or by 0.04 × 10²¹ V/m² where it is small.", "Where the asymmetry is near 1, Vzz's sign and axis say little.", "The remaining notes are on the crystal's structure and ground state.", "The magnetic order is undecided, since the lowest states are too close to rank with confidence.", "The electrons with a U may settle in several states, and this is the lowest that a search found in this cell.", "The ground state's Fermi level lies about 0.3 eV above a gap of about 2.5 eV, with 1 electron between them for every 12 atoms.", "The crystal comes out as a metal with its U, which suits insulators: a U favours moments, and an order of charges or orbitals that would open a gap can be missed."]}, "run_times": {"this_property": ["Our DFT code, r²SCAN+U single point with electric field gradients, 2 runs (12 atoms, spin-polarised): 45 s (432 k-points) and 1.8 min (968 k-points) on 16 vCPUs (Intel Xeon)."]}}